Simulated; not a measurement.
{"formula": "C20H8N2S4", "space_group": "P2_1/c", "property": "relaxed structure and formation energy", "method": {"name": "r²SCAN+rVV10", "program": "dft", "known_error": "On molecular and organic crystals with hydrogen in our tests, none with a Hubbard U, it put 14 formation energies 0.1 eV per atom below their measured enthalpies, and made volumes 5% too small, on average. Its competing phases and elements may have used any of our builds. Put on one zero, their energies agreed within 0.13 meV per atom in nine of ten, but about one magnetic run in fifty ended in another state."}, "notes": ["The hull is built from a list of measured and predicted phases of these elements, in the same method. Most of those were relaxed by a learned potential and then loosely by DFT, which in a few left the potential's cell as it was.", "The formation energy leaves out zero-point energy, which matters with so much hydrogen.", "The cohesive energy is relative to free atoms, and not to free molecules.", "An organic compound can lie far above the hull and still keep, since its bonds change only over high barriers.", "The groups are judged by their atoms' distances, and leave out bonds to metals.", "A label such as C1 counts that element's sites, in the structure's order.", "The formation energy is relative to graphite, H₂ molecules, N₂ molecules and orthorhombic S₈.", "Our list of phases has no other structure of this formula, so none was compared.", "In a crystal of molecules, the gap in r²SCAN+rVV10 was typically 35 to 45% narrower than by G₀W₀ in our tests."], "structure": {"cell": {"a": 11.116, "b": 4.994, "c": 17.524, "beta": 126.92}, "sites": [["C", "4e", 0.0472, 0.0476, 0.3789], ["C", "4e", 0.0708, 0.6769, 0.4813], ["C", "4e", 0.0909, 0.1554, 0.0774], ["C", "4e", 0.1132, 0.5267, 0.1792], ["C", "4e", 0.1341, 0.6286, 0.9556], ["C", "4e", 0.1372, 0.2734, 0.8697], ["C", "4e", 0.1771, 0.1705, 0.6572], ["C", "4e", 0.2238, 0.6785, 0.2607], ["C", "4e", 0.2875, 0.1827, 0.4372], ["C", "4e", 0.3662, 0.5934, 0.2986], ["H", "4e", 0.0929, 0.1185, 0.8161], ["H", "4e", 0.1995, 0.6564, 0.7896], ["H", "4e", 0.3796, 0.2892, 0.4459], ["H", "4e", 0.4716, 0.674, 0.3592], ["N", "4e", 0.1587, 0.5213, 0.5576], ["S", "4e", 0.3236, 0.5744, 0.0138], ["S", "4e", 0.3701, 0.169, 0.7369]], "relaxed_in": "r²SCAN+rVV10", "before_relaxation": {"source": "a measured one from the Crystallography Open Database", "space_group": "P2_1/c", "cell": {"a": 11.247, "b": 5.014, "c": 17.832, "beta": 127.42}, "sites": [["C", "4e", 0.0486, 0.0401, 0.3802], ["C", "4e", 0.07, 0.6741, 0.4815], ["C", "4e", 0.0898, 0.1562, 0.0765], ["C", "4e", 0.1108, 0.5214, 0.1774], ["C", "4e", 0.1342, 0.6325, 0.9562], ["C", "4e", 0.1401, 0.285, 0.8715], ["C", "4e", 0.1754, 0.1695, 0.656], ["C", "4e", 0.2222, 0.6734, 0.2589], ["C", "4e", 0.2874, 0.1713, 0.4382], ["C", "4e", 0.3625, 0.5932, 0.2957], ["H", "4e", 0.1043, 0.144, 0.8253], ["H", "4e", 0.2043, 0.692, 0.7843], ["H", "4e", 0.3621, 0.25, 0.4451], ["H", "4e", 0.456, 0.663, 0.351], ["N", "4e", 0.1592, 0.5183, 0.5576], ["S", "4e", 0.3234, 0.5823, 0.0152], ["S", "4e", 0.3677, 0.1647, 0.7342]]}}, "values": {"formation_energy_eV_per_atom": 0.098, "energy_above_hull_meV_per_atom": 227, "cohesive_energy_eV_per_atom": 5.63, "band_gap_eV": 2.01, "gap_is_direct": true, "least_direct_gap_eV": 2.01, "density_g_per_cm3": 1.73, "volume_Å3_per_atom": 11.44, "magnetic_order": "none", "covalent_groups_of_non_metals_per_formula_unit": {"C20H8N2S4": 1}, "dimensions_of_bonding": 0, "is_polar": false, "nearest_neighbours_Å": {"C–H": 1.08, "C–N": 1.33, "C–C": 1.37, "C–S": 1.72}, "neighbours": {"C1 and C4": "3 C at 1.40 to 1.43 Å", "C2 and C3": "1 N at 1.33 Å and 2 C at 1.42 to 1.44 Å", "C5 and C7": "2 C at 1.40 to 1.42 Å (123° apart) and 1 S at 1.72 Å", "C6 and C8": "1 H at 1.08 Å and 2 C at 1.37 to 1.42 Å (C–C–C 112°)", "C9 and C10": "1 H at 1.08 Å, 1 C at 1.37 Å and 1 S at 1.72 Å (C–C–S 113°)", "H1, H2, H3 and H4": "1 C at 1.08 Å", "N": "2 C at 1.33 Å (117° apart)", "S1 and S2": "2 C at 1.72 Å (91° apart)"}, "lowest_mixture_of_other_formulas": [{"formula": "C", "share_of_atoms": 0.588}, {"formula": "(NH4)2S5", "space_group": "P2_1/c", "share_of_atoms": 0.331, "formation_energy_eV_per_atom": -0.3, "structure_is_from": "the Materials Project"}, {"formula": "(NH4)2S", "space_group": "Fm-3m", "share_of_atoms": 0.081, "formation_energy_eV_per_atom": -0.377, "structure_is_from": "OQMD"}], "energy_above_that_mixture_meV_per_atom": 227}, "measured": ["Measured at 173 K: a = 11.247 Å, b = 5.014 Å, c = 17.832 Å and β = 127.42° (Journal of Materials Chemistry C, 2013; COD 7233219). The relaxed volume is 2.6% smaller. In the measured cell, the relaxed fractional coordinates put every atom but H within 0.07 Å of its measured place, and every H within 0.28 Å. A measured place of H is often rough, above all where it was found with X-rays, which hardly see H and put it too near the atom that it is bonded to.", "Measured: volume 11.75 Å³/atom (173 K, diffraction)."], "notes_on_the_results": {"notes": ["DFT reaches this structure both by itself and after a learned potential has taken the relaxation's first steps. No distortion of lower symmetry was looked for, except any that an order of spins or orbitals brings, so the crystal may be unstable against one.", "The strongest bonds, judged by their lengths, form separate C₂₀H₈N₂S₄ groups, and the shortest contact between those is C–H at 2.64 Å. Between atoms other than H it is C–C at 3.34 Å.", "No moments survive from a start with parallel spins.", "The band gap is direct, at a point near k = (0.5, 0.44, 0). Here k is in the reciprocal axes of the conventional cell."]}, "run_times": {"relaxation_and_ground_state": ["The learned potential PET-MAD, first guess at the structure, which DFT may not use (68 atoms): 24 s on 4 vCPUs (Intel Xeon).", "r²SCAN+rVV10 single point, 2 runs (68 atoms, 12 k-points, spin-polarised): 12 to 30 s each on 16 vCPUs.", "r²SCAN+rVV10 relaxation, 3 runs (68 atoms): from 37 s (8 k-points, 9 steps) to 49 s (12 k-points, 10 steps) on 16 vCPUs (Intel Xeon), summing to 2.0 min.", "r²SCAN+rVV10 single point with band energies, 3 runs (68 atoms, 12 k-points): from 28 s (bands at 39 k-points) to 35 s (bands at 43 k-points) on 16 vCPUs (Intel Xeon), summing to 97 s.", "Together these used 71 vCPU-minutes."]}}